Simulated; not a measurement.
{"series": "TaBr3* → TaBr2* + Br*, on the clean faces of conductors", "what_changes": "the face", "about": "These values are gathered from the members' own records, and the series may have further members that aren't given here. A pair of members is compared in the methods that have both. The methods disagree on it if two put it in opposite orders, each by more than any stated margin, and it's otherwise too close to tell if one is within that margin. Signs are counted likewise. A percentage is null where the mean size is within the margin. Agreement between methods doesn't show that they're right.", "quantities": [{"quantity": "the reaction's energy, in eV", "methods_and_checks": ["Plane-wave PAW DFT. rev-vdW-DF2 made the structures and vibrations, from starts that learned potentials proposed, and r²SCAN+rVV10, optB88-vdW and RPBE are single points on those structures. optB88-vdW is close kin to rev-vdW-DF2, so their agreement shows little, and RPBE has no dispersion, so it binds large fragments too weakly. A star marks what is adsorbed. Each fragment is alone in its cell on a clean face, where a film that grows is crowded and rough. Energies are electronic, with no zero-point energy unless they say so. Against 9 binding energies of H, O and small molecules on Ru, Rh and Ir, derived from measurements, the mean absolute error was 0.33 eV (29% of the mean size) in rev-vdW-DF2, 0.49 (43%) in r²SCAN+rVV10, 0.33 (29%) in optB88-vdW and 0.29 (25%) in RPBE. In rev-vdW-DF2, all of them were too strong. RPBE's error is mostly that of NH₃ and two alkanes, which it binds too weakly or not at all. In rev-vdW-DF2, 7 differences between them of over 0.2 eV (0.61 on average) were 25% off, and 100% had the right sign. So rev-vdW-DF2 missed our pass mark (0.2 eV and 25%, with differences under 50% off and 85% right in sign). Trends between faces are barely tested. No measured case had a halogen, a precursor or a large ligand, or was on Mo or a compound. In all 26 whole reactions that were checked against tabulated enthalpies (of metal halides, carbonyls and RuO₄), all four methods put the way from the gaseous precursor to the film too far uphill, by a mean 1.6 to 1.9 eV a molecule (47% to 57% of the mean size). Their spread doesn't show this error, and how it's shared among the steps is unknown."], "members": [{"member": "Al₃Ta(110)", "rev-vdW-DF2": -0.07, "r²SCAN+rVV10": -0.01, "optB88-vdW": -0.09, "RPBE": -0.21}, {"member": "TaSi₂(10-12)", "note": "TaBr3* moves distant atoms of the slab by up to 0.9 Å, so its energy may include a change of the face itself.", "rev-vdW-DF2": -0.08, "r²SCAN+rVV10": -0.03, "optB88-vdW": -0.02, "RPBE": -0.17}, {"member": "ε-TaN(10-11)", "rev-vdW-DF2": -0.34, "r²SCAN+rVV10": -0.39, "optB88-vdW": -0.37, "RPBE": -0.67}], "agreement": {"margin": 0.05, "all methods but RPBE": {"on_each_member's_sign": {"agree": 1, "disagree": 0, "too_close_to_tell": 2}, "on_each_pair's_order": {"agree": 2, "disagree": 0, "too_close_to_tell": 1}}, "all methods": {"on_each_member's_sign": {"agree": 1, "disagree": 0, "too_close_to_tell": 2}, "on_each_pair's_order": {"agree": 2, "disagree": 0, "too_close_to_tell": 1}}, "r²SCAN+rVV10 against rev-vdW-DF2": {"on_each_member's_sign": {"agree": 1, "disagree": 0, "too_close_to_tell": 2}, "on_each_pair's_order": {"agree": 2, "disagree": 0, "too_close_to_tell": 1}, "mean_difference": 0.02, "mean_absolute_difference_as_percent_of_the_mean_size": 32.7, "mean_absolute_difference_in_changes_between_members_as_percent_of_their_mean_size": 40.7}, "optB88-vdW against rev-vdW-DF2": {"on_each_member's_sign": {"agree": 2, "disagree": 0, "too_close_to_tell": 1}, "on_each_pair's_order": {"agree": 2, "disagree": 0, "too_close_to_tell": 1}, "mean_difference": 0.00333, "mean_absolute_difference_as_percent_of_the_mean_size": 22.4, "mean_absolute_difference_in_changes_between_members_as_percent_of_their_mean_size": 33.3}, "RPBE against rev-vdW-DF2": {"on_each_member's_sign": {"agree": 3, "disagree": 0}, "on_each_pair's_order": {"agree": 2, "disagree": 0, "too_close_to_tell": 1}, "mean_difference": -0.187, "mean_absolute_difference_as_percent_of_the_mean_size": 114.3, "mean_absolute_difference_in_changes_between_members_as_percent_of_their_mean_size": 88.9}}}, {"quantity": "the barrier, as the rise from the reactants to the highest of them, the top and the products, in eV", "methods_and_checks": ["Plane-wave PAW DFT. rev-vdW-DF2 made the structures and vibrations, from starts that learned potentials proposed, and r²SCAN+rVV10, optB88-vdW and RPBE are single points on those structures. optB88-vdW is close kin to rev-vdW-DF2, so their agreement shows little, and RPBE has no dispersion, so it binds large fragments too weakly. A star marks what is adsorbed. Each fragment is alone in its cell on a clean face, where a film that grows is crowded and rough. Energies are electronic, with no zero-point energy unless they say so. Against 15 barriers of small molecules on Ru, Rh, Ir and NiAl, derived from measurements (three are those of functionals that match molecular beams, one of them RPBE), the mean absolute error was 0.41 eV (46% of the mean size) in rev-vdW-DF2, 0.50 (55%) in r²SCAN+rVV10, 0.35 (39%) in optB88-vdW and 0.16 (18%) in RPBE. On average rev-vdW-DF2 put the 7 from the gas 0.56 eV (77%) too low, the 5 splittings on the surface 0.29 eV (31%) too low and the 3 recombinations 0.28 eV (22%) too high. In rev-vdW-DF2, 29 differences between them of over 0.2 eV (0.87 on average) were 58% off, and 86% had the right sign. So rev-vdW-DF2 missed our pass mark (0.2 eV and 25%, with differences under 50% off and 85% right in sign). RPBE met it. Trends between faces are barely tested. No measured case had a halogen, a precursor or a large ligand, or was on Mo or a silicide. In all 26 whole reactions that were checked against tabulated enthalpies (of metal halides, carbonyls and RuO₄), all four methods put the way from the gaseous precursor to the film too far uphill, by a mean 1.6 to 1.9 eV a molecule (47% to 57% of the mean size). Their spread doesn't show this error, and how it's shared among the steps is unknown."], "members": [{"member": "Al₃Ta(110)", "rev-vdW-DF2": 0.29, "r²SCAN+rVV10": 0.33, "optB88-vdW": 0.28, "RPBE": 0.24}, {"member": "TaSi₂(10-12)", "note": "TaBr3* moves distant atoms of the slab by up to 0.9 Å, so its energy may include a change of the face itself.", "rev-vdW-DF2": 0.27, "r²SCAN+rVV10": 0.39, "optB88-vdW": 0.31, "RPBE": 0.17}, {"member": "ε-TaN(10-11)", "rev-vdW-DF2": 0.19, "r²SCAN+rVV10": 0.18, "optB88-vdW": 0.17, "RPBE": 0.18}], "agreement": {"margin": 0.05, "all methods but RPBE": {"on_each_member's_sign": {"agree": 3, "disagree": 0}, "on_each_pair's_order": {"agree": 2, "disagree": 0, "too_close_to_tell": 1}}, "all methods": {"on_each_member's_sign": {"agree": 3, "disagree": 0}, "on_each_pair's_order": {"agree": 1, "disagree": 1, "too_close_to_tell": 1}}, "r²SCAN+rVV10 against rev-vdW-DF2": {"on_each_member's_sign": {"agree": 3, "disagree": 0}, "on_each_pair's_order": {"agree": 2, "disagree": 0, "too_close_to_tell": 1}, "mean_difference": 0.05, "mean_absolute_difference_as_percent_of_the_mean_size": 22.7, "mean_absolute_difference_in_changes_between_members_as_percent_of_their_mean_size": 130.0}, "optB88-vdW against rev-vdW-DF2": {"on_each_member's_sign": {"agree": 3, "disagree": 0}, "on_each_pair's_order": {"agree": 2, "disagree": 0, "too_close_to_tell": 1}, "mean_difference": 0.00333, "mean_absolute_difference_as_percent_of_the_mean_size": 9.3, "mean_absolute_difference_in_changes_between_members_as_percent_of_their_mean_size": 60.0}, "RPBE against rev-vdW-DF2": {"on_each_member's_sign": {"agree": 3, "disagree": 0}, "on_each_pair's_order": {"agree": 1, "disagree": 0, "too_close_to_tell": 2}, "mean_difference": -0.0533, "mean_absolute_difference_as_percent_of_the_mean_size": 21.3, "mean_absolute_difference_in_changes_between_members_as_percent_of_their_mean_size": 90.0}}}]}